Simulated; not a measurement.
{"formula": "Ta8Nb", "space_group": "I4/mmm", "property": "electric field gradients and quadrupole couplings", "method": {"name": "r²SCAN", "program": "dft", "known_error": "In our tests on 74 crystals, 83 quadrupole couplings of various elements lay typically 10% from the measured ones, and within 25% four times in five, though small ones can be far off."}, "notes": ["The gradients are for atoms at rest. Vzz is the tensor's principal value of largest size. A coupling is the size of eQVzz/h, for the isotope's tabulated quadrupole moment Q (Stone, IAEA, INDC(NDS)-0833, 2021). A site's number counts its element's sites in the structure's order.", "Spin–orbit coupling is left out, which can move the gradients at and beside Ta. In our tests it moved some heavy elements' by next to nothing, and Bi's in Bi₂Se₃ by over half."], "caution": "Some of these results are doubtful; see the notes after them.", "structure": {"cell": {"a": 9.913, "c": 3.303}, "sites": [["Ta", "8h", 0.3336, 0.3336, 0], ["Ta", "8i", 0.334, 0, 0], ["Nb", "2a", 0, 0, 0]], "relaxed_in": "r²SCAN", "starting_structure": "a calculated one from the Alexandria database"}, "values": {"sites": {"Ta1": {"Vzz_1e21_V_per_m2": -2.02, "asymmetry": 0.7, "isotope": "181Ta", "quadrupole_coupling_size_MHz": 155, "highest_NQR_line_MHz": 31.5}, "Ta2": {"Vzz_1e21_V_per_m2": -0.86, "asymmetry": 0.06, "isotope": "181Ta", "quadrupole_coupling_size_MHz": 66.2, "highest_NQR_line_MHz": 14.2}, "Nb": {"Vzz_1e21_V_per_m2": 1.07, "asymmetry": 0.0, "Vzz_axis": "along c", "isotope": "93Nb", "quadrupole_coupling_size_MHz": 8.25, "highest_NQR_line_MHz": 1.38}}}, "ground_state": {"method": "r²SCAN", "program": "dft", "energy_above_hull_meV_per_atom": 8, "magnetic_order": "none"}, "notes_on_the_results": {"notes": ["At Nb, a coarser mesh of k-points changes the gradient by 9%.", "By Löwdin's projections, Nb's d orbitals hold 4.45 electrons, and dxy + dx²−y² − (dxz + dyz)/2 − dz² is −0.02, with z along the axis of Vzz. These counts move charge from anions to cations, so they compare only between sites with like neighbours, and to about 0.03 electron. A positive imbalance makes Vzz more positive, but uneven p orbitals, which aren't counted, often outweigh it.", "At Ta1 and Ta2, a coarser mesh of k-points may change the gradient by up to a quarter, or by 0.04 × 10²¹ V/m² where it is small."]}, "run_times": {"this_property": ["r²SCAN single point with electric field gradients (9 atoms, 2,592 k-points): 12 s on 16 vCPUs (AMD EPYC).", "r²SCAN single point with electric field gradients (9 atoms, 1,280 k-points): 20 s on 4 vCPUs (AMD EPYC).", "r²SCAN single point (9 atoms, 648 k-points): 23 s on 4 vCPUs (AMD EPYC).", "Together these used 6.1 vCPU-minutes."]}}